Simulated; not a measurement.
{"formula": "InAlN2", "space_group": "Pna2_1", "property": "point defect", "of": {"defect": "Sn on In's site"}, "method": {"name": "HSE06 supercell at one k-point, with the atoms held where r²SCAN left them after a search in PBEsol, and corrected for its size", "program": "VASP 6.6.1, with our DFT code for the band gap and the permittivities, and pydefect 0.10.1 for the correction", "known_error": "Twenty donors' levels were 0.13 eV from measured ones on average, but the eight deeper than 0.1 eV were 0.3 off and the worst 1.2."}, "notes": ["Charges from +1 to −1 were calculated, in a supercell of 64 atoms whose images lie 10.3 Å apart. There, at one mean-value k-point, away from Γ, VASP relaxed nine defect structures with PBEsol, and then, with r²SCAN, the best at each charge that the defect held. A relaxation stops, often at its first step in the second functional, once it is predicted to gain under 4 meV more in the first or 8 meV in the second, and that gain is counted. One that runs out of steps may have up to 50 meV left. The size correction (after Kumagai and Oba) uses a static permittivity of 9.7 to 11.2 by axis.", "Only the nearest neighbours are listed, so longer bonds may be left out.", "The remaining notes are on the crystal's structure and ground state.", "The gap in r²SCAN is typically 20 to 30% too narrow, by our tests."], "caution": "Some of these results are doubtful; see the notes after them.", "values": {"host_band_gap_eV": 2.78, "stable_charges": [1, 0], "transition_levels": [{"charges": "+1/0", "above_valence_band_eV": 2.75, "below_conduction_band_eV": 0.03, "kind": "shallow donor"}]}, "structure": {"cell": {"a": 5.714, "b": 6.646, "c": 5.359}, "sites": [["In", "4a", 0.0908, 0.1235, 0], ["Al", "4a", 0.0761, 0.6256, 0.0028], ["N", "4a", 0.0596, 0.6032, 0.3545], ["N", "4a", 0.1042, 0.147, 0.4061]], "relaxed_in": "r²SCAN", "starting_structure": "a calculated one from the Materials Project"}, "ground_state": {"method": "r²SCAN", "program": "our DFT code", "energy_above_hull_meV_per_atom": 14, "magnetic_order": "none"}, "notes_on_the_results": {"notes": ["VASP then ran HSE06 on two of the defect's structures and on the perfect cell, with the atoms held. Those are the states that were stable in r²SCAN or might become so, and the hybrid hasn't tested any other charge. The valence-band top is the perfect cell's highest level, moved by r²SCAN's step from its k-point to the true top, and the gap of 2.8 eV is HSE06's by our DFT code.", "As the Fermi level rises through the gap, the defect's charge goes from +1 to 0. (+1/0) is shallow: no deeper state of its electron was found, and a hydrogen-like model with a calculated band mass of 0.23 free-electron masses binds it by roughly 0.03 eV. No negative state was found to be stable in the gap.", "Counting from the valence-band top, the study from r²SCAN's energies, in the same gap, has (+1/0) shallow, about 0.03 eV from the conduction-band bottom by a hydrogen-like model.", "At a charge of +1, it has 4 N at 2.08 to 2.11 Å, where In had 4 N at 2.15 to 2.18 Å.", "In HSE06 some of the charge is in a band at a charge of 0, so that state is left out.", "At a charge of −1 the extra electrons spread widely from each of the search's usual starting structures that settled in PBEsol, whose conduction band lies too low. So four distorted starting structures were relaxed again at a k-point where that band lies 0.76 eV higher. The lowest structure that kept those electrons localised was relaxed in r²SCAN at the usual k-point, and kept them there too.", "These further numbers aren't settled. A state at a charge of 0 isn't counted, since some of the charge is in a band. If it is counted, then by HSE06's own states, at +1 and 0, (+1/0) lies 0.68 eV inside the conduction band. The energy of so spread an electron depends on the cell. At its one k-point, the perfect crystal's lowest empty level lies 1.11 eV above the conduction-band bottom, and the electron gains up to 0.16 eV by exchange with itself.", "A shallow level's depth isn't the hybrid's own, since the model takes its mass and permittivity from the study in r²SCAN. HSE06 often makes so wide a gap too narrow, by a few tenths of an eV or, in the widest, by over 2 eV, so levels may lie further from one edge or both than is given, and one just inside the true gap may be missed."]}, "run_times": {"this_property": ["Our DFT code, r²SCAN single point (16 atoms, 48 k-points): 12 s on 4 vCPUs (Intel Xeon 6975P-C).", "Our DFT code, HSE06 single point with band energies (16 atoms, 54 k-points, bands at 2 k-points): 54 s on 16 vCPUs (AMD EPYC).", "Our DFT code, r²SCAN single point with band energies (16 atoms, 108 k-points, bands at 4 k-points): 10 s on 4 vCPUs (AMD EPYC 9R45).", "Our DFT code, r²SCAN DFPT Γ-point phonons, permittivity and Born charges with their ground state (16 atoms, 72 k-points, further k-points of its own for the field's response): 5 s on one H100 GPU.", "pydefect, finite-size charge corrections, 11 runs: 2 to 3 s each on 4 vCPUs, summing to 23 s.", "Its runs, timed or not, include those on the perfect crystal, and the semilocal search for the defect's structures."]}}